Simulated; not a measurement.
{"formula": "Ca2GaRuO6", "space_group": "P2_1/c", "property": "lattice thermal conductivity", "of": {"temperature_K": 600}, "method": {"name": "the phonons' Boltzmann equation with three-phonon, four-phonon and isotope scattering but none by spins, and wave-like tunnelling between branches, on forces from r²SCAN", "program": "The DFT code, phono3py 4.13 and FourPhonon 1.3, with our own scripts for the force constants", "known_error": "In our test of r²SCAN near 300 K on 7 crystals with such strongly damped phonons, it was typically a factor of 1.4 from the measured value, and mostly too low. None of those was a metal or a magnet, or held hydrogen."}, "notes": ["The crystal is taken as perfectly ordered, and any mixing of its elements on one kind of site, as in a solid solution, would usually lower the conductivity, and greatly if their masses differ widely.", "The conductivity is a mean over directions, for the perfect lattice as it is at 0 K, whether or not that survives to this temperature.", "The force constants were fitted to the forces in 36 randomly displaced supercells, with Born charges found by perturbation theory with PBEsol+U, on the crystal as relaxed in that, with a U of 3.5 eV on Ru.", "The strongest bonds set the cubic forces' share, which says little of a loosely held atom.", "The carriers' medians are weighted by the heat that each mode carries, and that of the free path needn't be the product of the other two. These medians follow whichever modes still carry the heat, so more scattering can raise them.", "Branches are counted from the lowest at each wavevector.", "The phonons' mesh has 315 wavevectors, and a listed mode's share of the heat is that of all its equivalent wavevectors together. The modes nearest Γ also stand for the longer waves that the mesh misses, so their shares, and those of the lowest frequencies, depend on the mesh.", "Tunnelling between branches is in the conductivity, and is left out of the shares of the heat and of the medians.", "An element's sites are numbered in the order in which the structure lists them.", "The heat capacity and the diffusivity too are the vibrations' alone.", "Wavevectors q are in the reciprocal axes of the conventional cell.", "The remaining notes are on the crystal's structure and ground state.", "r²SCAN can choose the wrong magnetic order, or give one to a crystal that really has none."], "caution": "Some of these results are doubtful; see the notes after them.", "structure": {"cell": {"a": 5.35, "b": 5.465, "c": 9.299, "beta": 125.12}, "sites": [["Ca", "4e", 0.2605, 0.0502, 0.7491], ["Ga", "2a", 0, 0, 0], ["Ru", "2d", 0.5, 0, 0.5], ["O", "4e", 0.1662, 0.0219, 0.2511], ["O", "4e", 0.2498, 0.7047, 0.0436], ["O", "4e", 0.3425, 0.2083, 0.0447]], "relaxed_in": "r²SCAN", "starting_structure": "a calculated one from the Alexandria database"}, "values": {"conductivity_W_per_m_K": 3.7, "conductivity_by_axis_W_per_m_K": {"a": 3.6, "b": 3.5, "c": 3.9}, "principal_conductivities_W_per_m_K": [3.5, 3.6, 4.0], "isotopically_pure_conductivity_W_per_m_K": 3.7, "conductivity_in_100_nm_grains_W_per_m_K": 3.2, "conductivity_by_axis_within_one_100_nm_grain_W_per_m_K": {"a": 3.1, "b": 3.1, "c": 3.3}, "frequency_below_which_heat_is_carried_in_100_nm_grains_cm-1": {"50%": 96, "90%": 240}, "percent_of_heat_by_the_lowest_three_branches_in_100_nm_grains": 66, "lattice_thermal_diffusivity_mm2_per_s": 1.1, "isochoric_heat_capacity_MJ_per_m3_K": 3.48, "heat_carriers": {"median_free_path_nm": 14, "median_speed_km_per_s": 3.8, "median_lifetime_ps": 3.0, "percent_of_heat_capacity_that_carries_half_the_heat": 0.62}, "frequency_below_which_heat_is_carried_cm-1": {"50%": 88, "90%": 219}, "percent_of_heat_by_frequency_cm-1": {"0 to 50": 18, "50 to 100": 43, "100 to 150": 19, "150 to 200": 8, "200 to 250": 5, "250 to 300": 2, "300 to 350": 1, "over 350": 4}, "percent_of_heat_by_branch": {"1": 20, "2": 25, "3": 27, "4": 4, "5": 3, "6": 1, "7 to 60": 21}, "modes_that_carry_the_most_heat": [{"branch": 3, "at": "q = (1/9, 0, −1/45)", "equivalent_wavevectors": 2, "frequency_cm-1": 59, "speed_km_per_s": 7.3, "lifetime_ps": 11, "percent_of_heat": 4.2}, {"branch": 3, "at": "q = (1/9, 0, −2/9)", "equivalent_wavevectors": 2, "frequency_cm-1": 64, "speed_km_per_s": 7.3, "lifetime_ps": 9.8, "percent_of_heat": 3.9}, {"branch": 3, "at": "q = (0, 1/7, 1/5)", "equivalent_wavevectors": 4, "frequency_cm-1": 96, "speed_km_per_s": 7.4, "lifetime_ps": 4.7, "percent_of_heat": 3.4}, {"branch": 3, "at": "q = (0, 1/7, 0)", "equivalent_wavevectors": 2, "frequency_cm-1": 64, "speed_km_per_s": 7.1, "lifetime_ps": 6.1, "percent_of_heat": 2.6}, {"branch": 3, "at": "q = (1/9, 1/7, −2/9)", "equivalent_wavevectors": 4, "frequency_cm-1": 92, "speed_km_per_s": 7.1, "lifetime_ps": 3.5, "percent_of_heat": 2.3}, {"branch": 2, "at": "q = (0, 1/7, 0)", "equivalent_wavevectors": 2, "frequency_cm-1": 38, "speed_km_per_s": 4.4, "lifetime_ps": 13, "percent_of_heat": 2.2}, {"branch": 3, "at": "q = (1/9, 1/7, −1/45)", "equivalent_wavevectors": 4, "frequency_cm-1": 88, "speed_km_per_s": 7.1, "lifetime_ps": 3.1, "percent_of_heat": 2.1}, {"branch": 3, "at": "q = (0, 0, 1/5)", "equivalent_wavevectors": 2, "frequency_cm-1": 67, "speed_km_per_s": 7.5, "lifetime_ps": 5.0, "percent_of_heat": 2.1}], "heat_capacity_weighted_anharmonic_linewidth_percent_of_frequency": 4.7, "cubic_forces_at_classical_thermal_displacements_percent_of_harmonic": 22, "four_phonon_percent_of_heat_carrying_phonons_scattering": 11, "tunnelling_percent_of_conductivity": 25}, "ground_state": {"method": "r²SCAN", "program": "dft", "energy_above_hull_meV_per_atom": 0, "magnetic_order": "antiferromagnetic"}, "notes_on_the_results": {"notes": ["The direction of the lowest principal value lies along b.", "The forces are those of the antiferromagnetic state that was calculated, at 0 K. Its spins then have less symmetry than the crystal, so the fit averages the force constants over their domains, and misses the harmonic forces by 0.3%. Heat that the spins carry is left out, and so is their scattering of phonons. That scattering would lower the lattice's part, above all where the spins are disordered. In our test at 300 K, MnF₂, MnO and MnTe, and NiO and Fe₂O₃ with a U, came out at 0.7 to 1.4 times their measured conductivities, but Cr₂O₃ at 3.4 times.", "The conductivity would be 10% higher without four-phonon scattering, and unchanged in the relaxation-time approximation.", "Our own correction for the longest sound waves, which phono3py's mesh samples poorly, gives 12% of the conductivity.", "The grains' walls are taken to scatter every phonon. The conductivity in grains includes 0.92 W/(m K) of tunnelling, which was calculated again with the walls' scattering added to the modes' widths. The values by axis within one grain include tunnelling.", "Tunnelling isn't calculated again for the mean values without four-phonon scattering and with one isotope of each element, but is held at 0.92 W/(m K).", "By the fitted force constants, the lowest optical mode at Γ is 121 cm⁻¹, with 33% of its kinetic energy on Ru, 25% on Ca, 23% on O (12% on O2 and 10% on O3) and 20% on Ga; and the lowest mode of the waves that double the cell, at q = (0, 0, 1/2), is 85 cm⁻¹, moving the atoms mostly along a, with 30% of its kinetic energy on Ru, 25% on O, 22% on Ca and 22% on Ga. A mode can be low because its atoms are heavy, so these shares needn't show which atom is held most loosely.", "At 600 K its phonons are strongly damped. Heat then also shifts their frequencies, which is left out, and can change the value by a third or more.", "A separate calculation of its harmonic spectrum, by frozen waves, found no imaginary mode at its own wavevectors.", "The remaining notes are on the crystal's structure and ground state.", "Without a U, the gap in r²SCAN of a compound with moments on an open d shell can be several times too narrow.", "The ground state leaves out spin–orbit coupling, which is strong on Ru, and can change or remove the moments, and with them the order and any gap."]}, "run_times": {"this_property": ["Drawing of randomly displaced supercells: 4 s on 4 vCPUs (AMD EPYC).", "r²SCAN single point, 40 runs (spin-polarised): from 35 s (160 atoms, 4 k-points) to 6.1 min (200 atoms, 12 k-points) on 16 vCPUs (AMD EPYC), summing to 64 min.", "PBEsol+U single point, 2 runs (40 atoms, spin-polarised): 13 s (24 k-points) and 34 s (96 k-points) on 16 vCPUs (AMD EPYC).", "PBEsol+U relaxation (40 atoms, 24 k-points, spin-polarised, 5 steps): 20 s on 16 vCPUs (AMD EPYC).", "PBEsol+U single point with band energies, 2 runs (40 atoms, 96 k-points, spin-polarised): 51 s (bands at 15 k-points) and 87 s (bands at 68 k-points) on 16 vCPUs (AMD EPYC).", "PBEsol+U DFPT permittivity and Born charges with their ground state (40 atoms, 48 k-points, further k-points of its own for the field's response, spin-polarised): 5.2 min on 16 vCPUs (AMD EPYC).", "phono3py and FourPhonon, phonon Boltzmann transport with three-phonon scattering and randomly sampled four-phonon processes, after a fit of force constants to given forces (20 atoms, 315 three-phonon q-points): 8.2 min on 16 vCPUs (AMD EPYC).", "Together these used 22 vCPU-hours."]}}